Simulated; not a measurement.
{"formula": "Mo2SbSe2", "space_group": "P2_1/m", "property": "optical response and colour of a metal", "method": {"name": "r²SCAN", "program": "dft", "known_error": "In our tests on 21 metals, its reflectance near 633 nm missed the measured one by 4 percentage points in the median, but by 19 to 28 in copper, TiN and AuAl₂, and in an earlier test by 38 in VN."}, "notes": ["The spectrum is that of independent particles, without local fields or spin–orbit coupling. The free electrons' damping isn't calculated, but taken as 0.1 eV. The transitions between bands are smeared by 0.1 eV, and their lifetimes, which would smooth peaks and dips, are left out.", "A reflectance is a flat surface's at normal incidence, and the colour is that of its mirror reflection in daylight. They and ε are means over polarisations. The film is free-standing and has that mean ε, and the sunlight is AM1.5G. The sphere is far smaller than the wavelength, and a value for a range is a mean over photon energy.", "The lowest plasmon is taken as the first energy at which ε₁ rises through zero with an ε₂ under 2, or under 5 if that zero is sharp. The strongest peak of energy loss can lie far higher. Over 8 eV ε₁ often grazes zero, so the plasmon can be many eV wide, and another zero could have counted. Its energy hasn't been tested against measurement."], "structure": {"cell": {"a": 6.68, "b": 3.281, "c": 9.523, "beta": 103.53}, "sites": [["Mo", "2e", 0.1009, 0.25, 0.1142], ["Mo", "2e", 0.3352, 0.25, 0.5162], ["Sb", "2e", 0.9914, 0.25, 0.6567], ["Se", "2e", 0.4901, 0.25, 0.3005], ["Se", "2e", 0.7272, 0.25, 0.0147]], "relaxed_in": "r²SCAN", "starting_structure": "a calculated one from the Alexandria database"}, "values": {"unscreened_plasma_energy_of_free_electrons_eV": 2.48, "least_unscreened_plasma_energy_over_polarisations_eV": 1.19, "polarisation_of_plasmon_and_onset": "in the direction in which the crystal conducts best", "lowest_plasmon_eV": 21.05, "interband_onset_eV": null, "reflectance_percent": {"450 nm": 45, "550 nm": 44, "633 nm": 41, "650 nm": 41}, "permittivity_at_633_nm": {"ε1": 15, "ε2": 11}, "interband_ε2": {"0.5 eV": 13, "0.75 eV": 12, "1 eV": 11, "1.25 eV": 9.8, "1.5 eV": 9.4, "2 eV": 11, "3 eV": 18, "5 eV": 13}, "colour_CIELAB": {"L*": 72, "a*": -1, "b*": -2, "C*": 2}, "sunlight_absorbed_by_an_opaque_piece_percent": 57, "daylight_through_a_10_nm_film_percent": 28, "width_of_hyperbolic_range_eV": 0.14, "absorption_of_a_small_sphere_in_water_um2_per_um3": {"400 to 700 nm": 7.0, "700 to 1350 nm": 3.9}, "mean_interband_ε2_from_800_to_2500_nm": 11}, "ground_state": {"method": "r²SCAN", "program": "dft", "energy_above_hull_meV_per_atom": 46, "magnetic_order": "none"}, "notes_on_the_results": {"notes": ["The free electrons' plasma energy is 2.48 eV (3.5 along b, 2.1 at 38° from c and 1.2 at 24° from a). The plasmon is given for light polarised in the direction in which the crystal conducts best. That polarisation's ε₁ first rises through zero at 0.67 eV, but with an ε₂ of 17 that is too damped to count as a plasmon. The lowest zero that is sharp, or has little loss, is the plasmon at 21.05 eV.", "Up to 8 eV, the mean ε₂ of the transitions between bands has a local peak of 19 at 3.3 eV. For light polarised in the direction in which the crystal conducts best, the ε₂ of the transitions between bands is already over 1 at 0.3 eV, the lowest energy that is looked at, so no onset is given. A clear window, in which it stays under 1 just above the plasmon, is looked for only where the plasmon lies under 5 eV.", "At 633 nm, depending on the polarisation, the reflectance runs from 39 to 43%, a contrast of 4 points.", "The absorption of a small sphere of it in water has no strong, clear peak between 0.5 and 5 eV, but rises to 38 μm² per μm³ by 5 eV. The sphere's plasmon needs ε₁ near −3.5 and a small ε₂.", "From 0.43 eV to 0.57 eV the crystal is hyperbolic: ε₁ is negative for one polarisation and positive for another, and in both larger in size than ε₂. The loss matters least at 0.49 eV, where ε is −33 + 19i along b and 13 + 7.0i at 25° from a. Its lower end is set by the positive ε₁, and just beyond it ε is 11 + 11i at 33° from a. Its upper end is set by the negative ε₁, and just beyond it ε is −12 + 14i along b."]}, "run_times": {"this_property": ["r²SCAN single point with independent-particle optics (10 atoms, 320 k-points, 160-point k-mesh for the optics, 155 bands, k·p interpolation between the k-points): 42 s on 16 vCPUs (AMD EPYC)."]}}